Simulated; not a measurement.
{"formula": "LiBr", "space_group": "Fm-3m", "property": "the optical frequencies, with the atoms that move in each", "method": {"name": "lattice dynamics at Γ, starting from the crystal as relaxed in rVV10", "program": "VASP 6.6.1", "run_in": "rVV10", "as_run": ["VASP calculated the vibrations at Γ from displacements in rVV10, for the relaxed crystal."], "in_general": "The harmonic frequencies at the zone centre of the primitive cell are calculated in the ground state's own method and magnetic order, for a metal or an insulator. They leave out the longitudinal shift, anharmonicity and the rest of the zone, so they can't show that a crystal is stable. Against 15 or more crystals' measurements, r²SCAN's and HSE06's highest frequency was typically 2 or 3% off, more if soft. Our DFT code gives the force constants, or VASP the forces on displaced atoms, from which our own scripts take them. The scripts impose the crystal's symmetry and the acoustic sum rule, and find the modes."}, "notes": ["VASP calculated the vibrations at Γ from displacements in rVV10, for the relaxed crystal."], "structure": {"cell": {"a": 5.485}, "sites": [["Li", "4a", 0, 0, 0], ["Br", "4b", 0.5, 0.5, 0.5]], "relaxed_in": "rVV10", "starting_structure": "a measured one from the Crystallography Open Database"}, "values": {"lowest_optical_vibration_at_Γ_in_cm⁻¹": 158, "highest_vibration_at_Γ_without_the_longitudinal_shift_in_cm⁻¹": 158}, "notes_on_the_results": {"notes": ["Optical vibrations at Γ in cm⁻¹: 158 (×3). Its kinetic energy is 92% Li. In a polar crystal these are the transverse frequencies.", "Each element's frequency in cm⁻¹, if one of its atoms moved in every primitive cell, all in step, with the other atoms held, as a root mean square over sites and directions: Li 152 and Br 45. That leaves out the forces between an atom and its own copies, the nearest 3.9 Å away, so an atom that moved alone could be far faster. The root mean square of all the frequencies at Γ, with the three acoustic ones as zero, is 112 cm⁻¹."]}, "run_times": {"this_calculation": ["VASP, rVV10 forces in one displaced cell for Γ phonons, 2 runs (2 atoms, 6×6×6 k-mesh): 13 to 14 s each on 16 vCPUs (AMD EPYC)."]}}